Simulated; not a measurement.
{"formula": "CoRu3", "space_group": "Pmmn", "property": "Bader charges", "method": {"name": "r²SCAN, with Bader's analysis of the density", "program": "our DFT code", "known_error": "In our tests on over 100 crystals, our DFT code's and VASP's mean charges of an element differed by 0.01 e in the median, and by about 0.3 e at most, in perchlorates, where our DFT code's match a calculation with all the electrons."}, "notes": ["A Bader charge is not an oxidation state: in a salt it's usually smaller, and in an alloy it also counts how the atoms share the space.", "Our own script averages the atoms' charges, and gives any maximum of the density on a bond between two like atoms of a non-metal or metalloid to those atoms.", "Electrons between the atoms, as in an electride, count as an atom's unless the density has a maximum there.", "The remaining notes are on the crystal's structure and ground state.", "r²SCAN puts the magnetic metals Cr, Fe and Co too low in energy beside many of their compounds, so one that has been made can seem unstable, most of all where that element is among its competing phases.", "r²SCAN can give a metal moments that are too large, or that the real one lacks, and can choose the wrong order."], "structure": {"origin_choice": 2, "cell": {"a": 4.189, "b": 5.3, "c": 4.617}, "sites": [["Co", "2a", 0.25, 0.25, 0.1615], ["Ru", "2b", 0.25, 0.75, 0.1577], ["Ru", "4e", 0.25, 0.5028, 0.6694]], "relaxed_in": "r²SCAN", "starting_structure": "a calculated one from the Alexandria database"}, "values": {"mean_charges_e": {"Co": 0.17, "Ru": -0.06}, "mean_basin_volumes_Å3": {"Co": 10.1, "Ru": 13.7}}, "ground_state": {"method": "r²SCAN", "program": "our DFT code", "energy_above_hull_meV_per_atom": 123, "magnetic_order": "antiferromagnetic"}, "run_times": {"this_property": ["Our DFT code, r²SCAN single point with Bader charges (16 atoms, 432 k-points, spin-polarised): 69 s on 16 vCPUs (AMD EPYC)."]}}